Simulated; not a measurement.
{"compound": "In2(dmap)2(Me)4", "formula": "C14H36In2N2O2", "g_per_mol": 494.1, "ligands_with_charges_guessed_from_their_bond_lengths": {"dmap": "CN(C)CC(C)[O-], bound by 1 N and 1 O to 2 metal atoms", "Me": "[CH3-], bound by 1 C"}, "crystal": "The start is a measured structure (at 150 K, Basharat et al., 2007, doi:10.1021/ic701372b; COD 4339027). Some of its sites were disordered, and only one of each was kept. As it's used here, it's in P2_1/c and is made of molecules, with 4 C14H36In2N2O2 in a primitive cell.", "method": "Plane-wave PAW DFT in VASP 6.6.1, at 520 eV, without spin–orbit coupling. rev-vdW-DF2 relaxed the crystal, with its cell and in its starting symmetry unless a mode at Γ proved clearly unstable, and the free molecule. r²SCAN-D4, r²SCAN+rVV10 and, in all but the dearest crystals, PBE0-D4 are single points on those structures. The compound is taken to stay this crystal and to evaporate whole: melting, other crystal forms, the loss of a ligand and decomposition weren't calculated, so a value doesn't show that it can be sublimed. Each molecule is in a cube that keeps it over 9 Å from its images, with a dipole correction. The crystal's k-mesh is 2×1×1 for its energies, in a primitive cell of 8.1×15.4×16.5 Å, and repeats over at least 10.5 Å for its relaxation. PBE0's exact exchange is cut off at 7 Å in both phases. No other size of molecule was tried in the vapour. Its vibrations weren't calculated, so it has no vapour pressure, and the crystal's stability is untested.", "known_errors": ["In a check against measurements, rev-vdW-DF2 met our marks for enthalpies and temperatures, but missed our mark for changes between like compounds. They're mostly halides, carbonyls, cyclopentadienyls and β-diketonates, with no amide or alkoxide. Some vibrations, single points and gases' shapes were redone after its first scores.", "On 69 measured crystals the enthalpy's mean error was 13% in rev-vdW-DF2, 13% in r²SCAN-D4, 19% in r²SCAN+rVV10 and 11% in PBE0-D4, with biases of +8%, +3%, +17% and +3%. Part of that is the measurements', as two of one compound differ by 13% on average, in the 39 that have several. In rev-vdW-DF2 the change between 92 like pairs was off by 14 kJ/mol (81% of its mean size), with the right sign in 40 of the 53 changes of 10 kJ/mol or more.", "On 29, the kelvins at which a measured pressure is reached were off by 8%, 12%, 8% and 12%, in that order of methods, and the pressures by a mean 1.0, 1.6, 1.0 and 1.7 powers of ten. For the 16 metal-organics, hypothetical packings included, log10 of the calculated pressure over the measured one averaged +1.2, +1.9, +0.1 and +2.4, and 9 M(acac)3's entropies of sublimation were 12 to 20% too high, which r²SCAN+rVV10's high enthalpies offset.", "Hypothetical packings were off by 24% in 25 enthalpies and 15% in 6 temperatures, in rev-vdW-DF2. The worst temperature, ZrBr4's, was off by -44%.", "A second DFT program, our DFT code, repeated 44 early crystals' static energies on the same structures. It differed by a mean 1.5% in r²SCAN+rVV10, but was always lower in rev-vdW-DF2: by 4 to 7% for compounds with carbon, and by up to 18% for halides.", "In small crystals, 680 eV (six tested) or finer grids (five) moved the static energies by 0.6% at most. Another 3 Å on the least vacuum and the mesh's least repeat (eleven) moved them by up to 0.3%, or 2% in SbI3. A larger cell for the vibrations moved six crystals' entropies by up to 1.6%, and their lowest optical modes by up to 7%, but in 39 whose first cell had forces of over 0.04 eV/Å it moved the entropy by up to 6%, and in 17 of those a low mode by 10 to 58%. ", "For a random 30 early molecules of over 35 atoms, a longer search of the gas's shapes, from another seed, gained at most 0.6 kJ/mol (0.3% of the static energy). "], "spin": {"net_unpaired_electrons": "0", "about": "No other spin of the crystal's own molecule was calculated. The monomer's spin was chosen separately."}, "sublimation": [{"change": "In2(dmap)2(Me)4, crystal → In2(dmap)2(Me)4, gas", "static_energy_kJ_per_mol": {"rev-vdW-DF2": 123.4, "r²SCAN-D4": 114.1, "r²SCAN+rVV10": 130.5, "PBE0-D4": 108.6, "range": "21.9 kJ/mol, 18% of their mean size"}, "enthalpy_at_298_K_kJ_per_mol_guessed_as_2RT_less": {"rev-vdW-DF2": 118.4, "r²SCAN-D4": 109.1, "r²SCAN+rVV10": 125.6, "PBE0-D4": 103.6, "range": "22.0 kJ/mol, 19% of their mean size"}}, {"change": "1/2 In2(dmap)2(Me)4, crystal → InC7H18NO (the monomer), gas", "static_energy_kJ_per_mol": {"rev-vdW-DF2": 129.9, "r²SCAN-D4": 132.9, "r²SCAN+rVV10": 143.4, "PBE0-D4": 128.0, "range": "15.4 kJ/mol, 12% of their mean size"}, "enthalpy_at_298_K_kJ_per_mol_guessed_as_2RT_less": {"rev-vdW-DF2": 124.9, "r²SCAN-D4": 127.9, "r²SCAN+rVV10": 138.5, "PBE0-D4": 123.1, "range": "15.4 kJ/mol, 12% of their mean size"}}], "parts_of_the_first_static_energy_kJ_per_mol": {"parting_the_rigid_molecules_in_rev-vdW-DF2": 126.6, "their_relaxing_in_the_gas_in_rev-vdW-DF2": -3.2, "the_D4_term_of_r²SCAN-D4": 75.5, "the_D4_term_of_PBE0-D4": 120.3}, "in_rev-vdW-DF2": {"mean_bonds_Å": {"measured": {"In–O": 2.193, "In–C": 2.154, "In–N": 2.55}, "relaxed_crystal": {"In–O": 2.234, "In–C": 2.18, "In–N": 2.593}, "gas": {"In–O": 2.229, "In–C": 2.176, "In–N": 2.639}}, "crystal": {"density_g_per_cm3": 1.617, "short_contacts_between_molecules_Å": {"C···H": 2.66, "H···H": 2.13, "C···C": 3.69, "In···C": 4.11}, "space_group": "P2_1/c", "hall_symbol": "-P 2ybc", "cell_Å_and_degrees": [15.385, 8.05, 21.213, 90.0, 129.428, 90.0], "fractional_sites": "In 0.9316 0.5379 0.0434; In 0.6079 0.0055 0.6084; O 0.0674 0.6241 0.0452; O 0.4603 0.8655 0.5109; N 0.0346 0.7731 0.1500; N 0.5747 0.7757 0.6776; C 0.2076 0.8271 0.0795; C 0.1507 0.7327 0.1069; C 0.9561 0.8883 0.1446; C 0.1122 0.7051 0.2330; C 0.0963 0.8566 0.1274; C 0.7767 0.6774 0.9560; C 0.9828 0.3408 0.1314; C 0.3268 0.6386 0.4614; C 0.4054 0.7623 0.5299; C 0.6791 0.6863 0.7405; C 0.5256 0.8443 0.7129; C 0.4943 0.6659 0.6081; C 0.7541 0.8839 0.6343; C 0.5731 0.2067 0.6581; H 0.2480 0.7401 0.0651; H 0.2728 0.9128 0.1273; H 0.1445 0.8998 0.0241; H 0.2169 0.6616 0.1631; H 0.0012 0.9947 0.1870; H 0.9088 0.8220 0.1596; H 0.8963 0.9367 0.0821; H 0.1641 0.8054 0.2779; H 0.1684 0.6124 0.2375; H 0.0638 0.6450 0.2486; H 0.1606 0.9429 0.1767; H 0.0352 0.9314 0.0720; H 0.7949 0.7869 0.9350; H 0.7386 0.7185 0.9831; H 0.7157 0.5988 0.9027; H 0.0521 0.2712 0.1411; H 0.9116 0.2554 0.1056; H 0.0102 0.3869 0.1903; H 0.2599 0.7039 0.4046; H 0.2866 0.5560 0.4777; H 0.3747 0.5611 0.4499; H 0.3544 0.8396 0.5393; H 0.6634 0.5796 0.7654; H 0.7390 0.7708 0.7914; H 0.7175 0.6399 0.7145; H 0.5028 0.7443 0.7361; H 0.4499 0.9173 0.6670; H 0.5868 0.9268 0.7642; H 0.4543 0.5788 0.6238; H 0.5419 0.5907 0.5957; H 0.7243 0.7678 0.5987; H 0.8195 0.8545 0.6994; H 0.7910 0.9630 0.6143; H 0.4816 0.2177 0.6231; H 0.6043 0.3230 0.6518; H 0.6141 0.1882 0.7229"}, "gas": {"In2(dmap)2(Me)4": {"search": "The learned potential OrbMol-v2 relaxed 24 shaken starts, with any groups turned, and no other isomer tried. DFT relaxed the shape that it has in the crystal's start, and the potential's lowest. They ended within 0.3 kJ/mol.", "ligand_atoms_at_bonding_distance": "In has 2 C and 1 N and 2 O (×2)", "dipole_D": 0.0, "structure_Å": "In 0.931 -0.090 1.526; In -0.931 0.090 -1.526; O 0.663 -1.082 -0.399; O -0.663 1.082 0.399; N 2.476 -2.230 1.487; N -2.476 2.230 -1.487; C 1.186 -2.759 -2.074; C -1.186 2.759 2.074; C 1.103 -2.408 -0.590; C -1.103 2.408 0.590; C 3.825 -1.927 1.970; C 1.888 -3.310 2.285; C -3.825 1.927 -1.970; C -1.888 3.310 -2.285; C 2.485 -2.566 0.055; C -2.485 2.566 -0.055; C 2.582 1.317 1.348; C -0.371 -0.919 3.058; C 0.371 0.919 -3.058; C -2.582 -1.317 -1.348; H 0.200 -2.654 -2.551; H 1.523 -3.798 -2.216; H 1.892 -2.085 -2.586; H -0.200 2.654 2.551; H -1.523 3.798 2.216; H -1.892 2.085 2.586; H 0.395 -3.123 -0.109; H -0.395 3.123 0.109; H 4.499 -2.805 1.885; H 3.779 -1.627 3.028; H 4.249 -1.096 1.390; H 2.478 -4.246 2.189; H 0.858 -3.508 1.962; H 1.863 -3.016 3.343; H -4.499 2.805 -1.885; H -3.779 1.627 -3.028; H -4.249 1.096 -1.390; H -2.478 4.246 -2.189; H -0.858 3.508 -1.962; H -1.863 3.016 -3.343; H 2.878 -3.596 -0.103; H 3.164 -1.859 -0.453; H -2.878 3.596 0.103; H -3.164 1.859 0.453; H 3.117 1.111 0.408; H 3.291 1.253 2.185; H 2.186 2.342 1.301; H -0.968 -1.732 2.619; H -1.058 -0.134 3.402; H 0.180 -1.310 3.925; H 0.968 1.732 -2.619; H 1.058 0.134 -3.402; H -0.180 1.310 -3.925; H -3.117 -1.111 -0.408; H -3.291 -1.253 -2.185; H -2.186 -2.342 -1.301"}, "InC7H18NO (the monomer)": {"search": "The learned potential OrbMol-v2 relaxed 32 shaken starts, with its groups turned and its ligands swung about the metal. DFT relaxed the shape that it has in the crystal's start, and the potential's lowest. They ended within 0.3 kJ/mol.", "net_unpaired_electrons": 0, "ligand_atoms_at_bonding_distance": "In has 2 C and 1 N and 1 O", "dipole_D": 4.27, "structure_Å": "In -0.148 -0.916 0.069; O 0.922 0.074 -1.429; N -0.428 1.393 0.756; C 1.745 2.146 -2.317; C 1.279 1.382 -1.079; C -1.831 1.739 1.031; C 0.402 1.683 1.938; C 0.081 2.110 -0.443; C -2.103 -1.495 -0.682; C 1.164 -1.708 1.614; H 0.929 2.192 -3.057; H 2.589 1.615 -2.776; H 2.065 3.172 -2.070; H 2.122 1.392 -0.342; H -1.944 2.821 1.238; H -2.186 1.177 1.907; H -2.453 1.474 0.165; H 1.449 1.424 1.734; H 0.055 1.083 2.791; H 0.344 2.756 2.204; H 0.325 3.158 -0.173; H -0.729 2.121 -1.191; H -2.382 -0.823 -1.505; H -2.863 -1.442 0.109; H -2.075 -2.525 -1.064; H 2.124 -1.175 1.591; H 1.351 -2.776 1.435; H 0.714 -1.601 2.612"}}}, "run_times": ["r²SCAN single point on a molecule, to choose its spin, in VASP, 2 runs (28 to 56 atoms): 49 to 62 s each on 16 vCPUs (AMD EPYC).", "rev-vdW-DF2 relaxation of a crystal and its cell in VASP (224 atoms): 1,434 s on 32 vCPUs (AMD EPYC).", "single points on a crystal, up to r²SCAN+rVV10, in VASP (224 atoms): 630 s on 32 vCPUs (AMD EPYC).", "single points on a crystal, up to PBE0, in VASP (224 atoms): 1,976 s on 32 vCPUs (AMD EPYC).", "rev-vdW-DF2 single point on a molecule in its crystal's shape, in VASP, 2 runs (56 atoms): 167 to 175 s each on 16 vCPUs (AMD EPYC).", "a search of a molecule's shapes, with the learned potential OrbMol-v2, 3 runs (28 to 56 atoms): 55 to 134 s each on 8 vCPUs (AMD EPYC, Intel Xeon).", "rev-vdW-DF2 relaxation of a molecule in VASP, 4 runs (28 to 56 atoms): 312 to 1,245 s each on 16 vCPUs (AMD EPYC).", "single points on a molecule, up to r²SCAN+rVV10, in VASP, 2 runs (28 to 56 atoms): 211 to 683 s each on 16 vCPUs (AMD EPYC, Intel Xeon).", "single points on a molecule, up to PBE0, in VASP, 2 runs (28 to 56 atoms): 137 to 579 s each on 16 vCPUs (AMD EPYC)."]}